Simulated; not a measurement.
{"formula": "PbMoO4", "space_group": "I4_1/a", "property": "relaxed structure and ground state", "method": {"name": "r²SCAN+D3", "program": "dft", "in_general": "The crystal is relaxed with density functional theory in a plane-wave PAW code, using r²SCAN+D3, with spin. That is r²SCAN, a meta-GGA functional, with the D3(BJ) correction for dispersion forces. DFT starts from a learned potential's guess (PET-MAD or PET-OMat) where that lies near the starting structure, and from the starting structure too where the guess goes far. A few collinear magnetic orders are tried wherever a moment survives, and the relaxation keeps the starting symmetry unless such an order lowers it. All this is at 0 K, for perfectly ordered crystals, without zero-point energy, spin–orbit coupling or a Hubbard U. D3 adds an attraction between pairs of atoms, whose strength goes by their elements and their numbers of neighbours. It is used with Becke–Johnson damping and without its three-body term. D4 has one, but its pair terms differ too, since they depend on charges and have other fitted numbers. In the binding between layers, chains or molecules, that difference outweighed the triples in about half of 38 crystals that we compared. For some elements the pairs' strength can change abruptly with the number of neighbours, which put steps of up to 75 meV per atom in the energies of their measured crystals as we scaled the cells. Such steps turned up with Cr, Mn, Fe, Co, Ni, Ge, Mo, Tc, Ru, Pd, In, Sn, W, Re, Tl and Pb, though seldom with some of them.", "caveats": ["Spin–orbit coupling, which is left out, may narrow this gap. In our tests on 186 insulators with lead, pooled over methods from PBE and r²SCAN to hybrids and G₀W₀, it took 0.3 eV off the gap in the median, and up to 1.4."]}, "notes": ["The dispersion term of r²SCAN+D3 can change abruptly with an atom's number of neighbours. As we scaled measured crystals' cells, this put steps of up to 13 meV per atom in the energies of some with Mo, and of up to 6 meV per atom in the energies of some with Pb. We didn't check this crystal or its elements' references for such a step. One could make its cell and energy wrong."], "caution": "Some of these results are doubtful; see the notes after them.", "structure": {"origin_choice": 2, "cell": {"a": 5.434, "c": 11.989}, "sites": [["Pb", "4a", 0, 0.25, 0.125], ["Mo", "4b", 0, 0.25, 0.625], ["O", "16f", 0.1403, 0.0167, 0.7068]], "relaxed_in": "r²SCAN+D3", "starting_structure": "a measured one from the Crystallography Open Database", "before_relaxation": {"space_group": "I4_1/a", "origin_choice": 2, "cell": {"a": 5.431, "c": 12.106}, "sites": [["Pb", "4a", 0, 0.25, 0.125], ["Mo", "4b", 0, 0.25, 0.625], ["O", "16f", 0.1366, 0.0148, 0.7061]]}}, "values": {"volume_Å3_per_atom": 14.75, "density_g_per_cm3": 6.89, "formation_energy_eV_per_atom": -1.988, "band_gap_eV": 2.91, "least_direct_gap_eV": 3.06, "magnetic_order": "none"}, "measured": ["Measured at an unlisted temperature: a = 5.431 Å and c = 12.106 Å (Leciejewicz, Zeitschrift für Kristallographie 121, 158, 1965; COD 9008105). The relaxed volume is 0.9% smaller. In the measured cell, the relaxed fractional coordinates put every atom within 0.03 Å of its measured place."], "notes_on_the_results": {"notes": ["Relaxed PbMoO₄: space group I4_1/a, 12 atoms in the primitive cell, 14.75 Å³ per atom, 6.89 g/cm³", "Neighbours: Pb has 8 O (4 at 2.60 and 4 at 2.62 Å) [PbO₈ triangular dodecahedron]. Mo has 4 O at 1.78 Å [MoO₄ tetrahedron]. O has 1 Mo at 1.78 Å and 2 Pb at 2.60 and 2.62 Å. The shortest Pb–Mo distance is 3.84 Å.", "Formation energy: −1.988 eV per atom, from fcc Pb (space group Fm-3m), bcc Mo (space group Im-3m) and O₂ molecules.", "D3's coefficients for Mo aren't steady in this crystal. As its lengths go from 85% to 102%, their change moves D3's energy by 22 meV per atom, by the program s-dftd3. In our tests of HSE06+D3, crystals in which it moved by over 8 meV per atom typically came out 2% larger in volume than in r²SCAN+rVV10, and others 3% smaller. So this cell and its energy may be false.", "Magnetism: no moments survive from a start with parallel spins.", "Band gap (r²SCAN+D3): 2.91 eV, indirect, from a point near k = (0.34, 0.4, 0) to a point near k = (0.47, 0.03, 0.08). The least direct gap is 3.06 eV, at a point near k = (0.47, 0.01, 0). Spin–orbit coupling, which is left out, may narrow this gap. In our tests on 186 insulators with lead, pooled over methods from PBE and r²SCAN to hybrids and G₀W₀, it took 0.3 eV off the gap in the median, and up to 1.4. Here k is in the reciprocal axes of the conventional cell."], "on_the_method": {"caveats": ["D3's coefficients for Mo aren't steady in this crystal. As its lengths go from 85% to 102%, their change moves D3's energy by 22 meV per atom, by the program s-dftd3. In our tests of HSE06+D3, crystals in which it moved by over 8 meV per atom typically came out 2% larger in volume than in r²SCAN+rVV10, and others 3% smaller. So this cell and its energy may be false.", "D3's coefficients change steeply with this crystal's size, which may have given it a false cell, energy, modulus or magnetic order."]}}, "run_times": {"this_calculation": ["r²SCAN+D3 single point (12 atoms, 75 k-points, spin-polarised): 20 s on 4 vCPUs (Intel Xeon).", "r²SCAN+D3 relaxation (12 atoms, 75 k-points, 9 steps): 37 s on 4 vCPUs (Intel Xeon).", "r²SCAN+D3 relaxation (12 atoms, 200 k-points, 2 steps): 5 s on 16 vCPUs (Intel Xeon).", "r²SCAN+D3 single point with band energies, 3 runs (12 atoms, 75 k-points): from 8 s (bands at 42 k-points) to 10 s (bands at 51 k-points) on 4 vCPUs (Intel Xeon), summing to 26 s.", "s-dftd3, D3 dispersion energies at several volumes (12 atoms): 1 s on 4 vCPUs (AMD EPYC).", "Together these used 6.9 vCPU-minutes."]}}